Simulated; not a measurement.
{"formula": "Ti7SiN8", "space_group": "Fm-3m", "property": "band gap", "method": {"name": "HSE06, without phonons or spin–orbit coupling", "program": "dft", "known_error": "In our tests HSE06 closed several narrow gaps, of up to 0.3 eV, and an optical one of 0.75 eV. A zero can also be false where the real crystal has a lower symmetry."}, "notes": ["The calculation keeps the crystal's symmetry, so it could miss a gap that needs orbitals or charges to order, or atoms to pair."], "structure": {"cell": {"a": 8.403}, "sites": [["Ti", "4a", 0, 0, 0], ["Ti", "24d", 0, 0.25, 0.25], ["Si", "4b", 0.5, 0.5, 0.5], ["N", "8c", 0.25, 0.25, 0.25], ["N", "24e", 0.2688, 0, 0]], "relaxed_in": "r²SCAN", "starting_structure": "an ordered model of a disordered alloy, made by putting other elements into a structure from the Materials Project or the Crystallography Open Database and relaxing it with the learned potential PET-OMat"}, "values": {"band_gap_eV": 0.0}, "ground_state": {"method": "r²SCAN", "program": "dft", "energy_above_hull_meV_per_atom": 175, "band_gap_eV": 0.0, "magnetic_order": "none"}, "run_times": {"this_property": ["HSE06 single point with band energies (16 atoms, 5×5×5 k-mesh, bands at 9 k-points): 2.8 min on 16 vCPUs (AMD EPYC).", "HSE06 single point (16 atoms, 5×5×5 k-mesh): 25 s on 16 vCPUs (AMD EPYC).", "Together these used 51 vCPU-minutes."]}}